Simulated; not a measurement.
{"formula": "Ca3Au2In4", "space_group": "C2/m", "property": "plasma frequency and Fermi velocity", "method": {"name": "r²SCAN", "program": "The DFT code and BoltzTraP2 26.3.1", "known_error": "In our tests on 28 metals, its plasma frequencies missed the measured ones by 13% in the median and were mostly too high, most of all in the magnets Fe and FeSn, at 1.7 and 2.6 times the measured."}, "notes": ["BoltzTraP2 interpolated the bands from 1876 irreducible k-points. The sums over the Fermi surface are at 300 K, without spin–orbit coupling. The plasma frequency is Drude's, unscreened. All electrons are taken to have one mean free path λ, which isn't calculated. Correlations that make electrons heavier are left out."], "structure": {"cell": {"a": 11.365, "b": 4.734, "c": 9.279, "beta": 114.33}, "sites": [["Ca", "2a", 0, 0, 0], ["Ca", "4i", 0.3157, 0, 0.3618], ["Au", "4i", 0.4009, 0, 0.7321], ["In", "4i", 0.0177, 0, 0.3548], ["In", "4i", 0.2587, 0, 0.9158]], "relaxed_in": "r²SCAN", "starting_structure": "a calculated one from the Alexandria database"}, "values": {"plasma_frequency_eV": 3.72, "rms_fermi_velocity_1e5_m_per_s": 5.78, "resistivity_times_mean_free_path_1e-16_ohm_m2": 22.2, "lowest_plasma_frequency_eV": 2.9, "highest_plasma_frequency_eV": 4.23, "resistivity_times_mean_free_path_along_best_axis_1e-16_ohm_m2": 17.0, "resistivity_times_mean_free_path_along_worst_axis_1e-16_ohm_m2": 36.9}, "ground_state": {"method": "r²SCAN", "program": "dft", "energy_above_hull_meV_per_atom": 26, "magnetic_order": "none"}, "notes_on_the_results": {"notes": ["The plasma frequency is 4.23 eV along b, 3.92 at 12° from the normal to the ab plane and 2.90 at 12° from a, with a root mean square of 3.72. On their own k-mesh, these sums have 0.40 states per eV and atom at the Fermi level.", "The resistivity times λ is 17.0 × 10⁻¹⁶ Ω m² along b, 20.2 at 7° from the normal to the ab plane and 36.9 at 7° from a, with a harmonic mean of 22.2."]}, "run_times": {"this_property": ["r²SCAN single point with band energies, 8 runs (9 atoms, 240 k-points): from 12 s (bands at 104 k-points) to 30 s (bands at 713 k-points) on 16 vCPUs (AMD EPYC), summing to 3.1 min.", "BoltzTraP2, band interpolation and Boltzmann transport, 4 runs (9 atoms): from 5 s (5 bands, 104 irreducible k-points) to 18 s (6 bands, 1,876 irreducible k-points) on 4 vCPUs (AMD EPYC), summing to 37 s.", "Together these used 52 vCPU-minutes."]}}